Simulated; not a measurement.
{"formula": "Zn2SiSe4", "space_group": "I-42m", "property": "spin–orbit splittings at the band edges", "method": {"name": "r²SCAN with spin–orbit coupling", "program": "dft", "known_error": "In our tests on 11 semiconductors with no atom heavier than tellurium, r²SCAN's split-off energies were typically 5% under the measured ones (in Carrier and Wei, arXiv:cond-mat/0403409), while its gaps are usually too narrow, and its spin splittings have had only one test against measurement (Sakano et al., arXiv:1205.3005)."}, "notes": ["The bands, and so the gap, were made self-consistent with spin–orbit coupling, with no atom moved.", "Coordinates of k are in the reciprocal axes of the conventional cell.", "The remaining notes are on the crystal's structure and ground state.", "The gap in r²SCAN is typically 20 to 30% too narrow, by our tests."], "values": {"r²SCAN_gap_without_the_coupling_eV": 2.58, "r²SCAN_gap_with_the_coupling_eV": 2.57, "valence_top_at": "near k = (0.49, 0.49, 0)", "conduction_bottom_at": "Γ", "valence_spin_splitting_meV": 5, "valence_spin_splitting_coefficient_α_eV_Å": 0.15, "conduction_spin_splitting_meV": 0, "conduction_spin_splitting_coefficient_α_eV_Å": "under 0.05"}, "structure": {"cell": {"a": 5.719, "c": 10.269}, "sites": [["Zn", "4d", 0, 0.5, 0.25], ["Si", "2a", 0, 0, 0], ["Se", "8i", 0.2429, 0.2429, 0.1135]], "relaxed_in": "r²SCAN", "starting_structure": "a calculated one, made by putting other elements into a structure from the Materials Project or the Crystallography Open Database and relaxing it with the learned potential PET-OMat"}, "ground_state": {"method": "r²SCAN", "program": "dft", "energy_above_hull_meV_per_atom": 12, "magnetic_order": "none"}, "notes_on_the_results": {"notes": ["Without the coupling, neither edge is a threefold level that lies clear of the other bands, so no split-off energy is given.", "Spins at the valence edge: the band's two branches lie 4.8 meV apart. The edge lies 0.016 Å⁻¹ from the zone-boundary point k = (0.5, 0.5, 0), where time reversal makes them meet, and 1.3 meV higher than the band there. Near that point they part by 2αk, with a linear coefficient α of 0.15 eV Å along [1 1 0] and next to nothing across it. The spins keep mostly to one axis, along [1 −1 0]. Their component along it makes up 99% of their squared length, with each direction of k weighted by its splitting squared. The points that are equivalent to it, or nearly, have other axes, and over them all the share is 50%. Rashba's pattern makes up 40% of the spins' squared length, with the same weights.", "Spins at the conduction edge: the band's two branches lie within 1 meV of each other. Near Γ they have no splitting that is linear in k, or one with a coefficient under 0.05 eV Å. The fit gives about 0.014, which is too small to be resolved here."]}, "run_times": {"this_property": ["r²SCAN+SOC single point with band energies (7 atoms, 75 k-points, with a search for the band edges over many further k-points): 21 s on 16 vCPUs (AMD EPYC)."]}}